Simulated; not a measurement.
{"formula": "B2AsP", "space_group": "P-4m2", "property": "point defect", "of": {"defect": "interstitial P"}, "method": {"name": "DD-RSH-CAM supercell at one k-point, with the atoms held where r²SCAN left them after a search in PBEsol, and corrected for its size", "program": "VASP 6.6.1, with our DFT code for the band gap and the permittivities, and pydefect 0.10.1 for the correction"}, "notes": ["Charges from +1 to −3 were calculated, in a supercell of 68 atoms whose images lie 9.9 Å apart. There, at one mean-value k-point, away from Γ, VASP relaxed 16 defect structures with PBEsol, and then, with r²SCAN, the best at each charge that the defect held. A relaxation stops, often at its first step in the second functional, once it is predicted to gain under 4 meV more in the first or 8 meV in the second, and that gain is counted. One that runs out of steps may have up to 50 meV left. The size correction (after Kumagai and Oba) uses a static permittivity of 9.1 to 9.2 by axis.", "VASP then ran DD-RSH-CAM on four of the defect's structures and on the perfect cell, with the atoms held. Those are the states that were stable in r²SCAN or might become so, and the hybrid hasn't tested any other charge. The valence-band top is the perfect cell's highest level, moved by r²SCAN's step from its k-point to the true top, and the gap of 1.8 eV is DD-RSH-CAM's by our DFT code. DD-RSH-CAM's share of exact exchange falls from 100% at short range to 11% at long range, which is the inverse of the crystal's electronic permittivity, and is half way between at 0.3 Å.", "Each charge's spin was chosen at a k-point that splits degenerate levels, and in PBEsol unless another came close there, so a higher one may be the true one. Only its likeliest places were calculated, so a lower one may have been missed. Only the nearest neighbours are listed, so longer bonds may be left out.", "The remaining notes are on the crystal's structure and ground state.", "The gap in r²SCAN is typically 20 to 30% too narrow, by our tests."], "caution": "Some of these results are doubtful; see the notes after them.", "values": {"host_band_gap_eV": 1.79, "stable_charges": null, "transition_levels": [{"charges": "0/-1", "above_valence_band_eV": 0.92, "below_conduction_band_eV": 0.87}]}, "structure": {"cell": {"a": 3.293, "c": 4.661}, "sites": [["B", "2g", 0, 0.5, 0.2624], ["As", "1a", 0, 0, 0], ["P", "1c", 0.5, 0.5, 0.5]], "relaxed_in": "r²SCAN", "starting_structure": "a calculated one from the Alexandria database"}, "ground_state": {"method": "r²SCAN", "program": "our DFT code", "energy_above_hull_meV_per_atom": 29, "magnetic_order": "none"}, "notes_on_the_results": {"notes": ["The study in r²SCAN has these doubts. A separate search, for the crystal's doping limits, found this defect lower, with a formation energy at the valence-band top of 6.90 eV at a charge of +1. So which charges are stable isn't settled, nor is any level or energy that this undercuts. The hybrid ran only on its structures, so a level beside a charge of +1 isn't settled here either.", "As the Fermi level rises through the gap, the defect's charge seems to go from 0 to −1. (0/−1) lies 0.92 eV above the valence-band top and 0.87 eV below the conduction-band bottom. No positive state was found to be stable in the gap (though the crossing (+1/0) lies only 0.20 eV inside the valence band).", "Counting from the valence-band top, the study from r²SCAN's energies, in HSE06's gap of 1.8 eV, has (0/−1) at 0.96 eV. That puts (0/−1) 0.85 eV below HSE06's conduction-band bottom. Not all of that study's levels are settled.", "At a charge of −1, it has 2 B at 1.87 to 1.90 Å and 1 P at 1.97 Å, and one P atom has moved 1.0 Å away from it. At a charge of 0, with one unpaired electron and 37% of the atoms' spin on one P, it has 2 B at 1.86 to 1.92 Å and 1 P at 1.97 Å, and one P atom has moved 1.0 Å away from it."], "on_the_method": {"known_error": "This sort of defect wasn't checked systematically, but donors' levels deeper than 0.1 eV were 0.4 eV from measured ones on average, and anion vacancies' 0.2 eV."}}, "run_times": {"this_property": ["Our DFT code, r²SCAN DFPT permittivity and Born charges with their ground state (4 atoms, 490 k-points, 1,690-point k-mesh for the density and further k-points of its own for the field's response): 29 s on 4 vCPUs (AMD EPYC).", "Our DFT code, RPA@r²SCAN dielectric matrix at one q-point with its ground state (4 atoms, 8 k-points, 454 empty bands, 150 eV screening cutoff): 5 s on 4 vCPUs (Intel Xeon).", "Our DFT code, DD-RSH-CAM single point (4 atoms, 256 k-points): 14 s on 16 vCPUs (Intel Xeon).", "Our DFT code, DD-RSH-CAM's screened stand-in single point with band energies (4 atoms, 256 k-points, bands at 3 k-points): 19 s on 16 vCPUs (Intel Xeon).", "Our DFT code, r²SCAN single point (4 atoms, 245 k-points): 5 s on 4 vCPUs (Intel Xeon).", "Our DFT code, HSE06 single point with band energies (4 atoms, 256 k-points, bands at 3 k-points): 16 s on 16 vCPUs (Intel Xeon).", "Our DFT code, r²SCAN single point with band energies (4 atoms, 567 k-points, bands at 4 k-points): 7 s on 4 vCPUs (Intel Xeon).", "Our DFT code, r²SCAN DFPT Γ-point phonons, permittivity and Born charges with their ground state (4 atoms, 490 k-points, 1,690-point k-mesh for the density and further k-points of its own for the field's response): 53 s on 4 vCPUs (AMD EPYC).", "pydefect, finite-size charge corrections, 21 runs: 2 to 4 s each on 4 vCPUs (AMD EPYC), summing to 59 s.", "Its runs, timed or not, include those on the perfect crystal, and the semilocal search for the defect's structures."]}}